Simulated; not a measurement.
{"formula": "Ba2TiO4", "space_group": "P2_1/c", "property": "point defect", "of": {"defect": "Ba vacancy", "site": ["Ba", "4e", 0.3069, 0.1594, 0.0743]}, "method": {"name": "r²SCAN supercell at one k-point, searched from several starting structures in PBEsol, corrected for its size, and set against HSE06's band edges, with the energies of the states that are stable or nearly so from a larger supercell of 112 atoms", "program": "VASP 6.6.1, with our DFT code for the band edges and the permittivity, and pydefect 0.10.1 for the correction", "known_error": "This sort of defect wasn't checked systematically, but donors' levels deeper than 0.1 eV were 0.4 eV from measured ones on average, and anion vacancies' 0.6 eV, and localised holes were up to 0.8 eV too deep; formation energies were 0.5 eV off for Schottky and Frenkel pairs, nearly all in halides, and a like calculation of neutral oxygen vacancies was 0.8 eV off; those tests had no larger supercell."}, "notes": ["Only the nearest neighbours are listed, so longer bonds may be left out. An element's sites are numbered in the order in which the structure lists them. In such a compound of Ti, HSE06's gap may be too wide as well as too narrow, and the levels' depths err with it. The edges' error also passes into the formation energies of charged states, and of those with a shallow or localised carrier.", "The remaining notes are on the crystal's structure and ground state.", "In a wide-gap oxide of Ti, V, Nb, Ta, Mo or W, the gap in r²SCAN is typically 0 to 15% below the measured edge of absorption, by our tests."], "caution": "Some of these results are doubtful; see the notes after them.", "values": {"host_band_gap_eV": 5.74, "stable_charges": [0, -1, -2], "further_charges_may_be_stable": true, "transition_levels": [{"charges": "0/-1", "above_valence_band_eV": null, "below_conduction_band_eV": null}, {"charges": "-1/-2", "above_valence_band_eV": 1.39, "below_conduction_band_eV": 4.34, "kind": "hole localised at the defect"}], "formation_energy_with_fermi_level_at_valence_band_top_eV": {"0": 3.96, "-1": 4.57, "-2": 5.96}, "formation_energy_with_fermi_level_in_mid_gap_eV": 0.23, "growth_for_these_energies": {"favours_the_defect": "most", "chemical_potentials_from_elements_at_0_K_eV": {"Ba": -4.86}, "in_equilibrium_with": ["O₂ gas at 1000 K and 1 bar", "solid BaTiO₃ from the Materials Project"]}, "opposite_growth": {"chemical_potentials_from_elements_at_0_K_eV": {"Ba": 0.0}, "in_equilibrium_with": ["elemental Ba"], "adds_to_formation_energy_eV": 4.86}, "unpaired_electrons": {"0": 0, "-1": 1, "-2": 0}, "capture_of_a_carrier": {"charge_before": -1, "captures": "electron", "zero_phonon_line_eV": 4.34, "relaxation_energy_eV": 1.22, "mean_phonon_energy_meV": 60, "huang_rhys_factor": 20.3, "classical_barrier_to_nonradiative_capture_eV": 2.0, "emission_peak_if_radiative_eV": 3.12, "emission_width_at_300_K_eV": 0.7}}, "structure": {"cell": {"a": 6.148, "b": 7.682, "c": 11.873, "beta": 117.45}, "sites": [["Ba", "4e", 0.0251, -0.0011, 0.3007], ["Ba", "4e", 0.3069, 0.1594, 0.0743], ["Ti", "4e", 0.3434, 0.72, 0.0828], ["O", "4e", 0.1424, 0.6755, 0.6375], ["O", "4e", 0.2591, 0.6813, 0.4281], ["O", "4e", 0.2791, 0.0091, 0.5655], ["O", "4e", 0.3336, 0.2397, 0.8116]], "relaxed_in": "r²SCAN", "starting_structure": "a measured one from the Crystallography Open Database"}, "ground_state": {"method": "r²SCAN", "program": "our DFT code", "energy_above_hull_meV_per_atom": 0, "magnetic_order": "none"}, "notes_on_the_results": {"notes": ["Charges from +2 to −2 were calculated, in a supercell of 56 atoms whose images lie 9.8 Å apart. There, at one mean-value k-point, away from Γ, VASP relaxed 78 defect structures with PBEsol, and then, with r²SCAN, the best at each charge that the defect held. A relaxation stops, often at its first step in the second functional, once it is predicted to gain under 4 meV more in the first or 8 meV in the second, and that gain is counted. One that runs out of steps may have up to 50 meV left. The size correction (after Kumagai and Oba) uses a static permittivity of 13.0 to 16.5 by axis. Each of two sites of Ba had its own search through the charges. The numbers here are for the site Ba2, on which the defect costs least in r²SCAN, to within 0.1 eV, in mid-gap.", "Aligned by the mean electrostatic potential, HSE06's valence-band top lies 0.70 eV below r²SCAN's, and its conduction-band bottom 0.29 eV above r²SCAN's, whose gap is 4.75 eV with the supercell's settings. Unless it is said below, a deep level stays put while those edges move, so its depth changes by that edge's shift.", "With r²SCAN, VASP also relaxed the states that are stable or nearly so in a larger supercell, of 112 atoms whose images lie 13.1 Å apart, and corrected them likewise. That changed their energies by +0.21 eV at 0, −0.11 eV at −1, −0.05 eV at −1 with the hole trapped and −0.02 eV at −2. The results include those changes, while the structures, the relaxation that follows a capture and any other state's energy are the first cell's. Counting from the valence-band top, the first cell alone gave (0/−1) unsettled at 0.86 eV; (−1/−2) at 1.37 eV.", "The level (0/−1) isn't settled, since if the localised hole comes out too deep, it comes out too near the valence band. The crossing (0/−2) doesn't depend on that, and lies 1.00 eV above the valence-band top. At the level (−1/−2) the hole is localised on a single O (one with 2 Ba and 1 Ti neighbours). Its energy is taken from the orbital that it empties, in the distorted cell with that orbital filled, since r²SCAN would spread it out, and moves with the valence-band top from r²SCAN to HSE06.", "At a charge of −2, its 6 nearest O (at first 2.55 to 3.08 Å away) move by 0.1 to 0.5 Å outwards. At a charge of 0, one O atom nearby moves 1.7 Å, and then has 1 O at 1.49 Å, while 2 other O atoms move 0.9 to 1.1 Å away from the site. At a charge of −1 the defect has the localised hole. 62% of its orbital is on one O, with 18% on another O nearby. The first O's bond to Ti, of 1.76 Å, lengthens by 0.12 Å, and its 2 bonds to Ba, of 2.72 to 2.81 Å, lengthen by 0.03 Å. The O moves 0.21 Å relative to those neighbours.", "At a charge of −1 the defect can capture an electron from the conduction-band bottom, which frees 4.34 eV. The atoms then move, by 3.9 amu^½ Å in mass-weighted distance, and give 1.22 eV to phonons, so the emission peaks at 3.12 eV. Of that relaxation, 0.38 eV is the correction for the cell's size, mostly for the ions' polarisation beyond it. The motion and its forces are only those within the cell. By the forces that set off that motion, the phonons' mean energy is 60 meV, and so the Huang–Rhys factor is 20. That makes the band 0.64 eV wide at half its height in the cold, and 0.70 eV at 300 K. The two states' parabolas cross 2.0 eV up, which is the classical barrier to capture without light. Any error in HSE06's gap passes into these energies. Stiff modes rule the phonons' mean energy, so the Huang–Rhys factor is a lower bound. The electron is taken from its band's edge, though by this method it first traps itself in this crystal, by 0.67 eV, which would lower the zero-phonon line by as much. In our tests in GaN, this method's emission peaks were 0.15 to 0.9 eV too low.", "At a charge of 0 or above, the vacancy's holes can bond the anions around it in many ways. So further starting structures brought those anions together, or moved one towards the empty site. The most promising new structures, if any, were also relaxed in r²SCAN, and count where it finds them clearly lower. A still lower one isn't ruled out. At a charge of +1, r²SCAN's own state would be stable. It is left out, since this method can't put a further hole's energy on the same footing as the trapped first one's, so the defect may well turn positive.", "The levels on the other site are only for information, and are from r²SCAN's energies in the first supercell, counted from HSE06's valence-band top. On Ba1 it costs 0.99 eV more in mid-gap, and has (+1/0) at 0.90 eV; (0/−2) at 1.49 eV, though that isn't settled. On Ba1 the levels aren't settled, since at a charge of +2 the whole cell rearranged. Started from the same rearrangement, the perfect supercell gains nothing that matters in PBEsol, so the rearrangement is the defect's own, and reaches too far for this cell. Another site is within 0.1 eV of the cheapest somewhere in the gap, and its donor and deepest levels may differ from the reported site's by over 0.25 eV, so the real crystal may have both sites' levels. So a lower state on another site may have been missed.", "These further numbers aren't settled. States at a charge of +2 and +1 aren't counted, since this method can't put a further, loosely held hole on the same footing as the trapped first one. If they are counted, then by r²SCAN's own states, at +2, +1, 0, −1 and −2, without the trapped one, (+2/+1) lies 0.63 eV above the valence-band top, and (+1/−1) lies 0.85 eV above the valence-band top.", "By this method a hole also traps itself in the perfect crystal, by 0.72 eV, so no more than the rest of its depth binds it to the defect.", "These numbers aren't settled, and are only for information. Counted from the valence-band top, the runs put the level (0/−1) at 0.61 eV.", "O₂ is taken as no richer than at 1000 K and 1 bar, and all else is at 0 K. With the Fermi level less than 2.75 eV below the conduction-band bottom its energy is below zero, so it would form until it had pushed the Fermi level back."]}, "run_times": {"this_property": ["Our DFT code, r²SCAN single point (28 atoms, 24 k-points): 14 s on 4 vCPUs (AMD EPYC).", "Our DFT code, HSE06 single point with band energies (28 atoms, 12 k-points, bands at 7 k-points): 4.8 min on 16 vCPUs (AMD EPYC).", "Our DFT code, r²SCAN single point with band energies (28 atoms, 40 k-points, bands at 4 k-points): 10 s on 16 vCPUs (AMD EPYC).", "Our DFT code, r²SCAN DFPT Γ-point phonons, permittivity and Born charges with their ground state (28 atoms, 24 k-points, further k-points of its own for the field's response): 1.8 min on 16 vCPUs (AMD EPYC).", "pydefect, finite-size charge corrections, 68 runs: 2 to 5 s each on 4 vCPUs, summing to 2.7 min.", "Its runs, timed or not, include those on the perfect crystal, and any on an element, but not those behind its hull of competing phases."]}}